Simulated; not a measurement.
{"guest": "Hf", "face": "C54-TiSi₂(131)", "about": "Hf in place of Ti, from the face inwards. That bears on whether it gathers at the face of a growing film of TiSi2, or is buried in it. The face was cut from the crystal with a = 4.81, b = 8.27, c = 8.54 Å, with Si and Ti outermost.", "method": "Plane-wave PAW DFT in VASP 6.6.1, with its usual datasets at 450 eV. rev-vdW-DF2 made the structures, from the proposals of the learned potential PET-MAD. RPBE, BEEF-vdW and r²SCAN+rVV10 are single points on those, with all lengths scaled to each one's own lattice. The face is an ideal one, in a small cell with no other defect, and energies are electronic unless they say otherwise. The slab is Ti20Si40, 9.8 Å thick with its lowest 18 atoms held, in a cell of 0.74 nm² by 23.3 Å. Its k-mesh is 3×2 shifted for structures and 4×4 shifted for energies, which are extrapolated from a Gaussian smearing of 0.2 eV, and have a dipole correction. The slab's runs have no spin, and each state was tested for a magnet from one start in rev-vdW-DF2. Against rev-vdW-DF2's, lengths are +0.7% in RPBE, -0.1% in BEEF-vdW, -0.4% in r²SCAN+rVV10. The guest is counted from solid Hf, and the atom that it replaces from solid Ti, which needn't be in equilibrium with this compound.", "search": "One Ti atom was replaced in each of 4 of its planes. At each site, PET-MAD relaxed 32 starts up to 1.5 Å off the site, and DFT the lowest one or two that stayed within 2.4 Å of it and left the other atoms on theirs. Any structure in which whole planes of the film had slid was set aside, even if lower, since these values are for the unfaulted film. The guest may be lower between the atoms, on top of the face, or where a neighbour has filled the site, none of which is sought here, and nor is any barrier.", "known_errors": ["Our check against measurements, mostly quoted ones, had only lone atoms in pure metals, with no halogen and only two on a lattice site. It added the interstitials' zero-point energies. For the deepest H's energy against the enthalpy of solution in the bulk, in 14 cases (H), rev-vdW-DF2 was off by a mean 0.11 eV (24% of their mean size), and by 21% in the changes between them, which met our mark. The first figure is 42% in RPBE, 52% in BEEF-vdW and 23% in r²SCAN+rVV10. For the face's state against the deepest, beside the enthalpy of segregation, in 15 cases (C, S, Si and H), rev-vdW-DF2 was off by a mean 0.29 eV (23% of their mean size), and by 56% in the changes between them, which missed our mark. The first figure is 25% in RPBE, 25% in BEEF-vdW and 30% in r²SCAN+rVV10. Those on a lattice site were off by 0.70 eV (50%) and 0.75 eV (79%), against measurements that we had marked beforehand as weak.", "In random samples, the differences between a case's states and tops moved by a mean 0.01 eV (1% of their mean size) and at most 0.10 eV, in 174 cases, with two more k-points each way in rev-vdW-DF2. Lone atoms' formation energies then moved by a mean 0.01 eV (1% of their mean size) and at most 0.14 eV, in 171 cases. The Bader charges' grid wasn't tested.", "Our DFT code, a second code with its own datasets, differed on the energies between states and tops by a mean 0.02 eV (1% of their mean size) and at most 0.14 eV, in 122 cases, and in r²SCAN+rVV10 by a mean 0.02 eV (1% of their mean size) and at most 0.15 eV, in 122 cases. It didn't repeat the formation energies.", "On lattice sites, a larger slab moved those differences in rev-vdW-DF2 by a mean 0.11 eV (13% of their mean size) and at most 0.53 eV, in 18 cases, and the formation energies by a mean 0.09 eV (5% of their mean size) and at most 0.59 eV, in 20 cases.", "Between the atoms, a larger slab moved those differences in rev-vdW-DF2 by a mean 0.08 eV (4% of their mean size) and at most 0.37 eV, in 9 cases, and the formation energies by a mean 0.05 eV (4% of their mean size) and at most 0.20 eV, in 9 cases.", "With three times the starts, on the same potential, 1 of 119 states and 1 of 15 tops were new or over 0.05 eV lower."], "sites": [{"site_under_the_outermost_atoms_Å": 0.0, "the_guest_lies": "in the site", "formation_energy_eV": {"rev-vdW-DF2": 0.16, "RPBE": 0.15, "BEEF-vdW": 0.19, "r²SCAN+rVV10": 0.15, "range": "0.04 eV, 25% of their mean size", "signs": "agree"}, "energy_over_that_at_4.6_Å_eV": {"rev-vdW-DF2": -0.17, "RPBE": -0.19, "BEEF-vdW": -0.19, "r²SCAN+rVV10": -0.2, "range": "0.03 eV, 16% of their mean size", "signs": "agree"}, "in_rev-vdW-DF2": {"move_off_the_site_Å": 0.14, "height_over_the_clean_face's_outermost_atoms_Å": 0.09, "nearest_neighbours_Å": {"Si": [2.63, 2.64, 2.68, 2.81, 2.84, 2.85, 2.86], "Ti": [3.18, 3.22]}, "bader_charge_e": 1.18, "largest_move_of_a_film_atom_Å": 0.09, "it_and_its_neighbours_Å": "Hf 0.00 0.00 0.09; Si -1.48 -2.05 -0.63; Si 0.64 2.46 -0.63; Si 1.56 -2.09 -0.53; Si 1.50 0.61 -2.21; Si 2.84 0.05 -0.01; Si -1.36 0.63 -2.33; Si -2.86 0.09 0.03; Ti -2.00 2.37 -0.62; Ti 0.08 -1.42 -2.80"}}, {"site_under_the_outermost_atoms_Å": 0.6, "the_guest_lies": "in the site", "formation_energy_eV": {"rev-vdW-DF2": 0.3, "RPBE": 0.28, "BEEF-vdW": 0.33, "r²SCAN+rVV10": 0.3, "range": "0.05 eV, 17% of their mean size", "signs": "agree"}, "energy_over_that_at_4.6_Å_eV": {"rev-vdW-DF2": -0.04, "RPBE": -0.06, "BEEF-vdW": -0.05, "r²SCAN+rVV10": -0.05, "range": "0.02 eV, of values near zero", "signs": "agree"}, "in_rev-vdW-DF2": {"move_off_the_site_Å": 0.15, "height_over_the_clean_face's_outermost_atoms_Å": -0.47, "nearest_neighbours_Å": {"Si": [2.6, 2.64, 2.64, 2.71, 2.71, 2.8, 2.81, 2.86], "Ti": [3.16, 3.24, 3.26]}, "bader_charge_e": 1.16, "largest_move_of_a_film_atom_Å": 0.16, "it_and_its_neighbours_Å": "Hf 0.00 0.00 -0.47; Si -0.76 -2.42 0.09; Si 1.39 2.18 0.05; Si 0.66 -1.76 -2.33; Si -1.48 2.23 -0.02; Si 2.71 0.05 -0.61; Si -2.80 0.01 -0.58; Si 1.42 0.62 -2.82; Si -1.38 0.66 -2.89; Ti 2.03 -2.38 -0.05; Ti -2.07 -1.72 -2.28; Ti 0.01 2.72 -2.27"}}, {"site_under_the_outermost_atoms_Å": 2.8, "the_guest_lies": "in the site", "formation_energy_eV": {"rev-vdW-DF2": 0.29, "RPBE": 0.3, "BEEF-vdW": 0.35, "r²SCAN+rVV10": 0.31, "range": "0.06 eV, 19% of their mean size", "signs": "agree"}, "energy_over_that_at_4.6_Å_eV": {"rev-vdW-DF2": -0.04, "RPBE": -0.04, "BEEF-vdW": -0.03, "r²SCAN+rVV10": -0.04, "range": "0.01 eV, of values near zero", "signs": "too near zero to tell"}, "in_rev-vdW-DF2": {"move_off_the_site_Å": 0.05, "height_over_the_clean_face's_outermost_atoms_Å": -2.78, "nearest_neighbours_Å": {"Si": [2.62, 2.62, 2.62, 2.64, 2.79, 2.79, 2.82, 2.83, 2.84, 2.88], "Ti": [3.1, 3.14, 3.25, 3.25]}, "bader_charge_e": 1.15, "largest_move_of_a_film_atom_Å": 0.12, "it_and_its_neighbours_Å": "Hf 0.00 0.00 -2.78; Si -1.48 2.10 -2.31; Si 1.46 2.09 -2.16; Si -0.69 -2.45 -2.16; Si 0.68 -1.75 -4.64; Si 2.79 0.02 -2.87; Si -2.79 -0.01 -2.79; Si -1.56 -0.60 -0.50; Si 1.41 0.65 -5.15; Si 1.48 -0.64 -0.44; Si -1.41 0.65 -5.20; Ti -0.07 1.42 -0.02; Ti 2.04 -2.34 -2.30; Ti -0.01 2.71 -4.57; Ti -2.09 -1.73 -4.57"}}, {"site_under_the_outermost_atoms_Å": 4.6, "the_guest_lies": "in the site", "formation_energy_eV": {"rev-vdW-DF2": 0.33, "RPBE": 0.33, "BEEF-vdW": 0.38, "r²SCAN+rVV10": 0.35, "range": "0.05 eV, 14% of their mean size", "signs": "agree"}, "in_rev-vdW-DF2": {"move_off_the_site_Å": 0.03, "height_over_the_clean_face's_outermost_atoms_Å": -4.56, "nearest_neighbours_Å": {"Si": [2.61, 2.61, 2.62, 2.62, 2.79, 2.79, 2.8, 2.82, 2.88, 2.89], "Ti": [3.2, 3.21, 3.22, 3.22]}, "bader_charge_e": 1.15, "largest_move_of_a_film_atom_Å": 0.1, "it_and_its_neighbours_Å": "Hf 0.00 0.00 -4.56; Si 0.70 2.43 -5.19; Si -1.42 -2.10 -5.19; Si 1.43 -2.12 -5.13; Si -0.70 1.76 -2.74; Si 2.79 0.01 -4.58; Si -2.79 0.01 -4.56; Si -1.46 -0.66 -2.26; Si 1.43 0.64 -6.91; Si -1.42 0.67 -6.97; Si 1.43 -0.67 -2.14; Ti -2.06 2.38 -5.15; Ti -0.01 -2.70 -2.81; Ti 0.02 -1.41 -7.45; Ti 2.07 1.74 -2.81"}}], "run_times": ["rev-vdW-DF2 single points on a crystal at several volumes in VASP, 3 runs (2 to 6 atoms): 280 to 784 s each on 16 vCPUs (AMD EPYC, Intel Xeon).", "RPBE single points on a crystal at several volumes in VASP, 3 runs (2 to 6 atoms): 37 to 281 s each on 16 vCPUs (AMD EPYC).", "BEEF-vdW single points on a crystal at several volumes in VASP, 3 runs (2 to 6 atoms): 448 to 917 s each on 16 vCPUs (AMD EPYC).", "r²SCAN+rVV10 single points on a crystal at several volumes in VASP, 3 runs (2 to 6 atoms): 160 to 1,004 s each on 16 vCPUs (AMD EPYC, Intel Xeon).", "a search with the learned potential PET-MAD, 5 runs (60 atoms): 37 to 78 s each on 16 vCPUs (AMD EPYC, Intel Xeon).", "rev-vdW-DF2 relaxation of a slab in VASP, with the learned potential PET-MAD choosing the steps, 6 runs (60 atoms): 586 to 1,246 s each on 16 vCPUs (AMD EPYC, Intel Xeon).", "rev-vdW-DF2 single point on a slab in VASP, with Bader's charges by critic2, 5 runs (60 atoms): 589 to 2,586 s each on 16 vCPUs (AMD EPYC, Intel Xeon).", "RPBE, BEEF-vdW and r²SCAN+rVV10 single points on a slab in VASP, 5 runs (60 atoms): 2,307 to 4,612 s each on 16 vCPUs (AMD EPYC).", "rev-vdW-DF2 test for spin in VASP, 5 runs (60 atoms): 974 to 7,707 s each on 16 vCPUs (AMD EPYC, Intel Xeon)."]}